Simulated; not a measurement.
{"material": "amorphous SiO₂/largely crystalline HfO₂ with an oxide layer of 75% La and 25% Ba", "family": "dipole layers between amorphous silica and largely crystalline hafnia", "design": {"dopant": "La", "codopant": "Ba", "share": 25}, "added_cations_1e14_per_cm2": {"Ba": 1.81, "La": 5.44}, "method": "Learned potentials made this structure. NEP89 quenched the two films, and PET-MAD relaxed them, and then, with every mass set to 25 u, melted the middle of the stack at 5000 K, held it at 3200 K for 4.5 ps, cooled it to 1400 K in 9 ps and then to 100 K, and relaxed it. r²SCAN at 500 eV (PAW, Γ point, dipole correction) then relaxed it for up to 12 steps, towards 0.12 eV/Å. Atoms tagged 0 stayed where the potentials put them, and those tagged 2 moved as one body. The undoped stacks' and crystalline oxides' values were calculated beforehand in the DFT code, with the same PAW files. A threshold shift is the vacuum step of a blank, which is the same stack with a layer of HfO₂, less this stack's.", "check_against_measurements": "This method missed its check: for six elements, differences between mean shifts were 0.32 V off, where 0.25 was allowed and predicting no change gives 0.44. That supports a large change's direction, and not its size. The other quantities are unchecked. No measured shift was compared for Ba.", "limits": "There is no silicon channel, gate metal or fixed charge, and the layer was put at the interface by hand. The potentials have no explicit long-range electrostatics. PET-MAD's energies favour large dipoles more than r²SCAN's do, so it probably exaggerates differences between layers. The slab's free faces can set its gap. The melt's height is fixed by an assumed volume for each oxide, which the added thickness mostly repeats.", "note": "This is one small glass. Its step scatters from glass to glass by 0.6 to 1.2 V, depending on the layer, so only the mean of many is a prediction. A state's shares are as the DFT code divides it among the atoms, and another division would give other shares.", "zero_of_the_shifts": "The blank only adds HfO₂ to HfO₂, which should shift nothing, yet its vacuum step lies 0.26 ± 0.05 V from that of the stack with no layer, for an unknown cause. So the zero of these shifts is unsure by about that much, and those from the blank were mostly more negative than the measured ones.", "threshold_shift_of_all_cells_V": {"mean": -0.888, "standard_error": 0.074, "cells": 128, "mean_from_the_stack_with_no_layer": -0.624}, "r2SCAN": {"vacuum_step_hafnia_less_silica_eV": -1.976, "slab_gap_eV": 3.985, "highest_filled_state_shares": {"O": 0.95, "Si": 0.01, "Hf": 0.01, "La": 0.03, "Ba": 0.0}, "lowest_empty_state_shares": {"O": 0.4, "Si": 0.0, "Hf": 0.6, "La": 0.0, "Ba": 0.0}, "threshold_shift_V": 0.199, "largest_force_left_eV_per_angstrom": 0.074, "dopants": {"Ba": {"effective_coordination_number": 5.21, "oxygen_bond_angstrom": 2.708, "share_of_its_oxygens_on_Si": 0.5, "share_of_its_oxygens_on_Hf": 0.6}, "La": {"effective_coordination_number": 5.57, "oxygen_bond_angstrom": 2.445, "share_of_its_oxygens_on_Si": 0.59, "share_of_its_oxygens_on_Hf": 0.62}}, "Si_O_Si_bridges": 39, "oxygens_on_one_Si": 18, "O_O_bonds": 0}, "structure_from_the_learned_potentials": {"cell_angstrom": [10.5, 10.5, 30.0], "elements": "O O Si O Si Si Si O O O O Si O O O O O O O Si O Si O Si O Si Si O O Si O Si O O O O O Si O O Si O Si Si O O Si O O O O Si Si O O O Si O Si O O O O O O O O Si O Si Si O O O O O Hf O O Hf Hf Hf O O Hf O O O O O Hf O O Hf Hf Hf Hf O O O O O Hf O Hf O O O Hf O O O O O O O Hf Hf Hf Hf Hf O Hf Hf O O O O O O Hf O O Hf O O O Hf O O Hf O O O La O O O O O La Ba O O La La Ba O La O O O La", "tags": "1010111001001001011010101001001001000011101110100000010011100111011000101121211111112112222112121211112112212112222211111121211111112111122111111111111111111111111", "positions_angstrom": [[3.516, 1.229, 10.006], [4.858, 1.587, 7.67], [4.987, 6.843, 9.576], [4.294, 5.002, 6.748], [0.78, 3.853, 11.615], [3.088, 1.951, 11.4], [0.172, 8.392, 14.837], [9.667, 4.363, 6.153], [8.791, 8.791, 8.296], [1.522, 2.425, 11.321], [9.619, 6.216, 7.816], [8.195, 3.984, 6.774], [4.286, 5.905, 10.729], [8.882, 0.385, 5.202], [7.023, 5.058, 6.417], [10.235, 3.961, 10.372], [2.601, 3.229, 5.937], [3.133, 1.032, 12.688], [8.005, 2.475, 10.679], [2.325, 1.642, 6.038], [3.456, 7.82, 12.911], [7.65, 1.052, 6.047], [4.5, 9.547, 14.784], [9.894, 7.629, 8.552], [5.866, 9.072, 12.694], [5.708, 5.776, 7.005], [1.197, 8.036, 6.277], [0.332, 4.88, 15.774], [0.794, 8.129, 7.874], [0.125, 5.529, 6.722], [5.777, 8.095, 10.241], [8.999, 10.402, 8.302], [2.305, 1.253, 7.641], [8.375, 8.476, 18.084], [0.942, 1.291, 5.295], [7.701, 0.554, 7.599], [5.988, 5.991, 8.593], [3.509, 1.893, 8.547], [7.231, 10.308, 10.988], [4.165, 2.505, 18.583], [3.762, 4.824, 11.891], [0.524, 9.231, 5.424], [6.734, 8.791, 11.355], [4.957, 1.546, 17.479], [2.044, 4.979, 11.714], [8.339, 3.732, 8.37], [4.746, 8.346, 13.699], [3.242, 3.494, 8.557], [4.696, 9.592, 7.113], [5.389, 7.23, 6.344], [7.774, 2.646, 5.994], [4.857, 0.524, 6.412], [4.173, 8.086, 7.021], [8.021, 5.199, 10.647], [3.883, 7.493, 8.515], [3.593, 0.827, 5.429], [8.635, 3.832, 9.984], [9.958, 9.532, 15.784], [8.412, 6.186, 11.903], [1.544, 5.079, 7.382], [6.196, 0.616, 5.514], [7.916, 7.72, 11.662], [4.046, 3.277, 11.43], [10.3, 7.491, 10.098], [0.556, 6.672, 5.656], [9.377, 0.47, 9.752], [4.316, 4.918, 13.385], [10.387, 0.167, 5.781], [2.803, 8.039, 6.16], [2.924, 4.26, 7.152], [8.482, 0.916, 11.028], [10.269, 0.291, 7.392], [2.615, 2.81, 22.083], [8.475, 0.969, 22.029], [6.078, 4.532, 22.975], [6.869, 5.044, 20.077], [1.803, 6.278, 23.952], [4.997, 6.27, 21.637], [9.578, 7.156, 14.845], [2.124, 6.218, 19.82], [9.576, 4.952, 14.261], [5.591, 9.1, 19.394], [3.256, 4.477, 20.142], [8.539, 4.573, 21.952], [9.488, 1.029, 23.729], [5.076, 2.785, 21.311], [6.504, 2.084, 17.829], [6.076, 1.031, 22.982], [8.274, 2.779, 24.076], [3.133, 8.03, 23.913], [6.966, 6.284, 22.357], [5.559, 7.879, 17.824], [8.137, 3.752, 15.124], [1.803, 9.775, 23.955], [4.069, 7.994, 22.134], [6.967, 2.78, 22.357], [1.811, 2.83, 19.835], [8.272, 6.274, 24.072], [10.306, 2.464, 20.249], [8.612, 3.72, 18.08], [1.418, 7.773, 15.671], [10.155, 9.999, 20.204], [9.49, 4.53, 23.717], [2.247, 6.314, 17.898], [6.903, 6.377, 18.384], [3.129, 1.027, 23.903], [0.052, 2.772, 23.013], [7.701, 6.364, 16.556], [6.966, 9.781, 22.36], [1.929, 0.25, 15.604], [2.576, 6.335, 22.044], [8.272, 9.775, 24.082], [0.051, 6.277, 23.016], [0.05, 9.775, 23.025], [6.076, 8.031, 22.984], [0.763, 4.525, 24.789], [4.06, 4.53, 22.088], [3.906, 1.063, 22.008], [9.1, 4.283, 19.878], [0.606, 0.648, 16.982], [5.883, 3.493, 19.191], [2.59, 0.95, 20.363], [9.488, 8.03, 23.725], [8.983, 8.246, 19.936], [3.131, 4.531, 23.901], [5.65, 4.874, 17.732], [4.894, 10.482, 18.0], [2.593, 9.678, 22.105], [7.363, 10.041, 20.211], [7.388, 0.693, 15.632], [8.351, 2.218, 16.495], [5.03, 9.801, 21.372], [0.763, 1.03, 24.799], [8.869, 1.063, 19.904], [8.962, 6.27, 19.285], [0.644, 7.691, 20.008], [7.535, 2.625, 20.345], [1.802, 2.776, 23.95], [0.762, 8.024, 24.797], [8.499, 8.031, 21.967], [1.66, 9.546, 20.112], [0.558, 8.961, 13.372], [3.458, 8.188, 20.039], [1.464, 2.258, 17.991], [10.379, 6.519, 17.203], [9.242, 0.87, 12.414], [10.18, 1.877, 15.647], [1.668, 9.758, 18.173], [9.988, 6.057, 12.376], [6.775, 7.615, 20.168], [0.72, 0.961, 13.606], [2.693, 3.95, 16.426], [4.531, 1.995, 16.012], [9.205, 0.922, 17.95], [1.36, 7.486, 11.738], [7.556, 8.864, 15.932], [5.546, 1.191, 13.757], [5.662, 7.351, 14.639], [6.198, 5.225, 15.046], [0.685, 4.759, 19.722], [7.733, 5.559, 13.253], [0.144, 3.626, 13.098], [3.24, 8.865, 16.563]]}, "structure_after_r2SCAN": {"cell_angstrom": [10.5, 10.5, 30.0], "elements": "O O Si O Si Si Si O O O O Si O O O O O O O Si O Si O Si O Si Si O O Si O Si O O O O O Si O O Si O Si Si O O Si O O O O Si Si O O O Si O Si O O O O O O O O Si O Si Si O O O O O Hf O O Hf Hf Hf O O Hf O O O O O Hf O O Hf Hf Hf Hf O O O O O Hf O Hf O O O Hf O O O O O O O Hf Hf Hf Hf Hf O Hf Hf O O O O O O Hf O O Hf O O O Hf O O Hf O O O La O O O O O La Ba O O La La Ba O La O O O La", "tags": "1010111001001001011010101001001001000011101110100000010011100111011000101121211111112112222112121211112112212112222211111121211111112111122111111111111111111111111", "positions_angstrom": [[3.465, 1.239, 10.01], [4.858, 1.587, 7.67], [4.957, 6.82, 9.565], [4.294, 5.002, 6.748], [0.658, 3.911, 11.542], [2.93, 1.98, 11.354], [-0.148, 8.483, 14.659], [9.667, 4.363, 6.153], [8.791, 8.791, 8.296], [1.385, 2.487, 11.191], [9.619, 6.216, 7.816], [8.195, 3.984, 6.774], [4.233, 5.873, 10.691], [8.882, 0.385, 5.202], [7.023, 5.058, 6.417], [10.109, 4.043, 10.33], [2.601, 3.229, 5.937], [2.908, 1.067, 12.64], [7.861, 2.552, 10.633], [2.325, 1.642, 6.038], [3.356, 7.984, 12.727], [7.65, 1.052, 6.047], [4.343, 9.678, 14.647], [9.894, 7.629, 8.552], [5.818, 9.186, 12.643], [5.708, 5.776, 7.005], [1.197, 8.036, 6.277], [-0.025, 4.976, 15.662], [0.794, 8.129, 7.874], [0.125, 5.529, 6.722], [5.68, 8.09, 10.246], [8.999, 10.402, 8.302], [2.305, 1.253, 7.641], [7.998, 8.618, 17.886], [0.942, 1.291, 5.295], [7.701, 0.554, 7.599], [5.988, 5.991, 8.593], [3.509, 1.893, 8.547], [7.062, 10.38, 10.803], [3.802, 2.61, 18.329], [3.6, 4.855, 11.831], [0.524, 9.231, 5.424], [6.642, 8.877, 11.275], [4.611, 1.66, 17.232], [1.91, 5.027, 11.611], [8.339, 3.732, 8.37], [4.613, 8.489, 13.566], [3.242, 3.494, 8.557], [4.696, 9.592, 7.113], [5.389, 7.23, 6.344], [7.774, 2.646, 5.994], [4.857, 0.524, 6.412], [4.173, 8.086, 7.021], [7.893, 5.29, 10.565], [3.883, 7.493, 8.515], [3.593, 0.827, 5.429], [8.519, 3.904, 9.966], [9.682, 9.63, 15.621], [8.269, 6.291, 11.814], [1.544, 5.079, 7.382], [6.196, 0.616, 5.514], [7.862, 7.85, 11.577], [3.909, 3.292, 11.453], [10.241, 7.49, 10.094], [0.556, 6.672, 5.656], [9.313, 0.517, 9.756], [4.028, 5.009, 13.36], [10.387, 0.167, 5.781], [2.803, 8.039, 6.16], [2.924, 4.26, 7.152], [8.303, 0.981, 10.947], [10.269, 0.291, 7.392], [2.166, 2.93, 21.858], [8.03, 1.082, 21.798], [5.626, 4.65, 22.74], [6.412, 5.169, 19.878], [1.351, 6.396, 23.717], [4.544, 6.389, 21.408], [9.221, 7.285, 14.699], [1.716, 6.341, 19.602], [9.306, 4.969, 14.11], [5.152, 9.219, 19.164], [2.828, 4.592, 19.91], [8.094, 4.695, 21.723], [9.036, 1.147, 23.495], [4.631, 2.899, 21.08], [6.153, 2.166, 17.624], [5.624, 1.149, 22.747], [7.822, 2.897, 23.841], [2.681, 8.148, 23.678], [6.514, 6.402, 22.122], [5.146, 7.987, 17.61], [7.811, 3.786, 14.899], [1.352, 9.893, 23.72], [3.628, 8.11, 21.911], [6.515, 2.898, 22.122], [1.37, 2.961, 19.618], [7.82, 6.392, 23.837], [9.875, 2.584, 20.027], [8.175, 3.818, 17.894], [1.13, 7.824, 15.404], [9.739, 10.129, 20.001], [9.038, 4.648, 23.482], [1.877, 6.438, 17.696], [6.479, 6.496, 18.19], [2.677, 1.145, 23.668], [-0.4, 2.889, 22.778], [7.374, 6.449, 16.421], [6.515, 9.899, 22.125], [1.645, 0.364, 15.447], [2.126, 6.449, 21.818], [7.82, 9.893, 23.848], [-0.401, 6.395, 22.781], [-0.402, 9.893, 22.79], [5.624, 8.149, 22.749], [0.312, 4.642, 24.554], [3.616, 4.647, 21.859], [3.457, 1.182, 21.773], [8.692, 4.399, 19.668], [0.281, 0.764, 16.793], [5.488, 3.602, 18.953], [2.153, 1.075, 20.134], [9.037, 8.148, 23.49], [8.582, 8.366, 19.724], [2.679, 4.649, 23.666], [5.257, 4.985, 17.491], [4.504, 10.6, 17.754], [2.141, 9.794, 21.877], [6.918, 10.177, 19.988], [7.072, 0.774, 15.455], [8.024, 2.291, 16.297], [4.582, 9.916, 21.15], [0.311, 1.148, 24.564], [8.436, 1.176, 19.674], [8.524, 6.387, 19.098], [0.215, 7.805, 19.763], [7.11, 2.747, 20.136], [1.35, 2.894, 23.715], [0.31, 8.142, 24.562], [8.048, 8.152, 21.738], [1.233, 9.663, 19.889], [0.261, 9.064, 13.203], [3.024, 8.298, 19.823], [1.089, 2.405, 17.778], [9.987, 6.661, 17.036], [8.936, 0.914, 12.391], [9.86, 1.968, 15.447], [1.295, 9.85, 17.963], [9.818, 6.085, 12.328], [6.335, 7.753, 19.95], [0.472, 1.042, 13.466], [2.4, 4.126, 16.205], [4.233, 2.15, 15.764], [8.886, 1.035, 17.75], [1.249, 7.55, 11.731], [7.237, 8.936, 15.676], [5.37, 1.335, 13.58], [5.424, 7.435, 14.51], [5.908, 5.273, 14.904], [0.258, 4.898, 19.496], [7.502, 5.677, 13.119], [0.018, 3.67, 13.022], [2.912, 8.975, 16.326]]}, "run_times": ["melt and quench of 2 cells with the learned potential PET-MAD, 64 runs (163 atoms): 2,052 to 6,384 s each on 4 vCPUs (AMD EPYC, Intel Xeon).", "r²SCAN relaxation, 128 runs (163 atoms): 150 to 1,364 s each on 16 vCPUs (AMD EPYC, Intel Xeon).", "HSE06 single point, 4 runs (163 atoms): 572 to 714 s each on 16 vCPUs (AMD EPYC)."]}